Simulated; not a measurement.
{"formula": "Mn2O3", "space_group": "Pbca", "property": "a calculation that gave no result", "of": "relaxed structure and ground state", "method": {"name": "optB86b-vdW", "program": "VASP 6.6.1", "in_general": "The crystal is relaxed with density functional theory in VASP, a plane-wave PAW code, using optB86b-vdW, a nonlocal van der Waals functional, with spin. DFT starts from a learned potential's guess (PET-MAD or PET-OMat) where that lies near the starting structure, and from the starting structure too where the guess goes far. A few collinear magnetic orders are tried wherever a moment survives, and the relaxation keeps the starting symmetry unless such an order lowers it. All this is at 0 K, for perfectly ordered crystals, without zero-point energy, spin–orbit coupling or a Hubbard U. VASP gives the energies, forces and stresses, and our own optimiser moves the atoms and the cell, with the stress corrected for the finite cutoff."}, "notes": ["Its times may leave out other runs that it had begun."], "structure": {"relaxed_in": null, "starting_structure": "a measured one from the Crystallography Open Database", "before_relaxation": {"space_group": "Pbca", "cell": {"a": 9.405, "b": 9.423, "c": 9.416}, "sites": [["Mn", "4a", 0, 0, 0], ["Mn", "4b", 0, 0, 0.5], ["Mn", "8c", 0.0059, 0.2475, 0.2152], ["Mn", "8c", 0.2147, 0.0013, 0.753], ["Mn", "8c", 0.2456, 0.7149, 0.0046], ["O", "8c", 0.0805, 0.6276, 0.1492], ["O", "8c", 0.0851, 0.1299, 0.8557], ["O", "8c", 0.1241, 0.6469, 0.4196], ["O", "8c", 0.1343, 0.1471, 0.5869], ["O", "8c", 0.1443, 0.5824, 0.8745], ["O", "8c", 0.1503, 0.0847, 0.133]]}}, "notes_on_the_results": {"notes": ["It was stopped before it finished."]}, "run_times": {"this_calculation": ["The learned potential PET-OMat, first guess at the structure, which DFT may not use (80 atoms): 12 s on 4 vCPUs (Intel Xeon).", "VASP, optB86b-vdW single point (80 atoms, 8 k-points, spin-polarised, light settings): 31 min on 32 vCPUs (Intel Xeon).", "The learned potential PET-OMat, finite-difference Hessian to precondition DFT's relaxation (80 atoms): 21 s on 4 vCPUs (AMD EPYC).", "VASP, optB86b-vdW relaxation, unfinished (80 atoms, 36 k-points, spin-polarised): 10 h on 32 vCPUs (AMD EPYC).", "Together these used 336 vCPU-hours."]}}